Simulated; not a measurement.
{"material": "amorphous P₅Se₅₁S₄₄", "nominal_atomic_percent": {"P": 5.0, "S": 44.0, "Se": 51.0}, "how_its_cells_were_made": "A learned potential (a NEP) cooled 6 melts of about 100 atoms (starting temperature 1200 K) at 0.7 K/ps, under 0.3 GPa, and another, PET-MAD, annealed them. VASP, in r²SCAN+rVV10 without spin, then relaxed each glass's atoms and volume at 0 K. The melts were cooled under a load, which was chosen to bring six trial glasses near their measured densities. So fast a quench leaves more disorder than a real glass has, and the composition may really crystallise or unmix.", "cell": "Number 2 of 6. One cell's values scatter about the glass's.", "atoms_in_the_cell": {"P": 6, "S": 44, "Se": 51}, "structure": {"method": "A learned potential's quench, last relaxed in r²SCAN+rVV10 by our DFT code.", "cubic_cell_side_angstrom": 14.421, "positions_angstrom": {"P": [[0.83, 0.43, 14.33], [3.7, 3.46, 0.11], [13.36, 5.23, 8.38], [6.77, 7.01, 10.76], [8.34, 0.54, 9.68], [13.79, 9.3, 13.57]], "S": [[8.39, 12.89, 9.27], [10.33, 3.75, 13.12], [1.23, 9.26, 7.21], [6.56, 14.24, 4.28], [3.01, 9.82, 8.03], [12.59, 1.35, 14.21], [0.19, 8.05, 0.67], [9.15, 0.06, 12.81], [9.77, 1.13, 11.12], [11.19, 4.74, 4.13], [1.04, 10.08, 12.55], [5.09, 7.79, 9.59], [9.06, 7.44, 6.21], [14.04, 3.93, 2.4], [13.24, 2.76, 10.71], [8.19, 11.77, 11.02], [12.74, 10.79, 14.24], [8.66, 1.4, 7.99], [0.97, 5.58, 8.95], [8.27, 8.86, 3.17], [2.66, 5.33, 14.32], [6.87, 4.95, 10.46], [7.97, 3.48, 4.73], [10.26, 0.23, 2.08], [12.29, 6.77, 7.86], [2.97, 5.75, 6.11], [1.79, 12.96, 14.25], [8.66, 12.14, 5.86], [5.38, 9.63, 10.41], [10.02, 11.31, 11.62], [3.21, 7.95, 2.13], [7.27, 1.66, 1.82], [4.64, 13.92, 1.45], [5.7, 4.22, 14.37], [3.32, 2.41, 1.7], [8.45, 7.97, 10.5], [10.34, 12.2, 4.69], [5.29, 12.02, 1.75], [12.83, 7.84, 12.29], [1.16, 10.54, 3.5], [9.31, 2.03, 2.07], [5.54, 0.34, 5.96], [2.58, 4.03, 11.38], [12.32, 4.5, 10.06]], "Se": [[11.55, 4.53, 0.33], [5.0, 4.63, 9.15], [14.2, 1.76, 7.53], [13.73, 0.23, 12.58], [12.22, 9.27, 2.96], [5.15, 8.75, 1.55], [10.58, 9.18, 6.14], [1.11, 4.76, 12.84], [6.95, 7.33, 2.39], [2.25, 4.31, 7.67], [9.67, 5.77, 1.19], [12.66, 7.47, 1.53], [10.59, 12.95, 13.21], [2.27, 12.41, 3.55], [1.72, 8.32, 11.39], [7.71, 10.13, 14.31], [10.89, 14.28, 4.22], [2.83, 12.6, 10.82], [13.92, 11.61, 9.33], [5.73, 3.45, 7.31], [9.67, 5.54, 11.98], [7.13, 12.29, 0.44], [3.82, 13.73, 13.82], [14.3, 11.04, 7.1], [6.78, 2.3, 14.18], [5.6, 8.65, 5.72], [4.42, 12.95, 9.14], [4.82, 0.83, 9.28], [13.99, 8.08, 10.41], [12.63, 1.27, 9.17], [4.76, 9.31, 12.52], [0.66, 5.58, 3.39], [9.95, 3.92, 5.73], [9.44, 9.65, 1.42], [5.85, 7.19, 12.83], [2.42, 8.77, 4.04], [4.54, 10.56, 6.53], [3.27, 2.29, 12.56], [6.44, 4.85, 5.46], [2.75, 4.72, 4.21], [12.51, 2.93, 3.65], [6.47, 1.07, 10.91], [3.4, 0.75, 5.45], [2.16, 13.25, 5.84], [6.96, 12.06, 4.44], [0.85, 13.46, 9.88], [7.38, 8.15, 7.33], [12.41, 8.24, 5.11], [9.53, 7.17, 13.78], [13.31, 3.79, 6.64], [13.5, 0.03, 1.39]]}}, "density": {"method": "The volume that VASP's r²SCAN+rVV10 gave after the learned potential's quench.", "known_error": "It was about 4% under the measured density in 32 chalcogenide glasses and films.", "g_per_cm3": 3.11}, "thermal_conductivity": {"method": "Calculated by the harmonic theory of Allen and Feldman, in r²SCAN+rVV10 without spin, by our plane-wave PAW DFT code. That relaxed the cell's atoms again at its volume, to 0.003 eV/Å, and found its force constants by perturbation theory, at 300 eV and Γ. They were interpolated to 4×4×4 wavevectors, with the long-ranged forces of the Born charges. A mode's diffusivity sums its couplings to the others by the heat flux, and we gave that sum's delta function a Gaussian's standard deviation of 0.48 meV, which is four spacings of the lower half of the modes. The modes have Bose–Einstein statistics, and the structure is frozen at every temperature. Anharmonicity, the long free paths of sound waves, any electrons' heat and a film's interfaces are left out.", "known_error": "It usually reads low, and it failed its check on changes. For about 35 chalcogenide glasses and films at room temperature, it gave a median of about 0.75 of the measured value, and 0.6 to 1.15 for eight in ten. Most bulk selenides read about 0.7, as did Ge₂Sb₂Te₅, the best-measured film, while one laboratory's films and two Te-rich glasses mostly read high. It followed the changes among bulk Ge–Ga–Se glasses, but among like tellurides it did worse than assuming none. Other temperatures are unchecked, and many such glasses soften or crystallise below 600 K.", "at_300_k_w_per_m_k": 0.115, "along_x_y_and_z_at_300_k_w_per_m_k": [0.125, 0.1, 0.119], "by_temperature_w_per_m_k": {"100 K": 0.108, "150 K": 0.112, "200 K": 0.113, "250 K": 0.114, "300 K": 0.115, "400 K": 0.115, "500 K": 0.115, "600 K": 0.116}}, "dielectric_response": {"method": "Perturbation theory in r²SCAN+rVV10 by our DFT code, on one shifted k-point, with the ions' part from the harmonic modes at Γ. One soft mode can dominate that part in a cell.", "known_error": "These weren't checked against measurements, and defect levels in a quenched cell's gap can inflate them. In 99 chalcogenide cells the electronic constant was a median 6% above that of a method in VASP, and the static one 9%.", "electronic_dielectric_constant": 5.68, "static_dielectric_constant": 6.77, "mean_born_charges_e": {"P": 2.1, "S": -0.4, "Se": 0.1}}, "run_times": ["r²SCAN+rVV10 relaxation, perturbation theory with a field and Allen–Feldman sums in our DFT code (101 atoms): 797 s on 16 vCPUs (AMD EPYC)."]}